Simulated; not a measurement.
{"formula": "V2NiRh", "space_group": "P4/mmm", "property": "electric field gradients and quadrupole couplings", "method": {"name": "r²SCAN", "program": "our DFT code", "known_error": "In our tests on 74 crystals, 83 quadrupole couplings of various elements lay typically 10% from the measured ones, and within 25% four times in five, though small ones can be far off."}, "notes": ["The gradients are for atoms at rest. Vzz is the tensor's principal value of largest size. A coupling is the size of eQVzz/h, for the isotope's tabulated quadrupole moment Q (Stone, IAEA, INDC(NDS)-0833, 2021).", "The gradient at Ni is less sure than the known error says. In our repeats of gradients over 0.3 × 10²¹ V/m² that passed our other checks, our DFT code's and VASP's sizes differed by over a quarter at 17 of 48 sites of Ni and 12 of 44 of Ir, against 4% of all others."], "caution": "Some of these results are doubtful; see the notes after them.", "structure": {"cell": {"a": 3.676, "c": 3.699}, "sites": [["V", "2e", 0, 0.5, 0.5], ["Ni", "1a", 0, 0, 0], ["Rh", "1c", 0.5, 0.5, 0]], "relaxed_in": "r²SCAN", "starting_structure": "a calculated one from the Alexandria database"}, "values": {"sites": {"V": {"Vzz_1e21_V_per_m2": 1.12, "asymmetry": 0.33, "Vzz_axis": "along c", "isotope": "51V", "quadrupole_coupling_size_MHz": 1.4, "highest_NQR_line_MHz": 0.297}, "Ni": {"Vzz_1e21_V_per_m2": -0.05, "asymmetry": 0.0, "isotope": "61Ni", "quadrupole_coupling_size_MHz": 0.181, "highest_NQR_line_MHz": 0.091}, "Rh": {"Vzz_1e21_V_per_m2": 1.97, "asymmetry": 0.0}}}, "ground_state": {"method": "r²SCAN", "program": "our DFT code", "energy_above_hull_meV_per_atom": 36, "magnetic_order": "none"}, "notes_on_the_results": {"notes": ["By Löwdin's projections, V's d orbitals hold 3.95 electrons, and dxy + dx²−y² − (dxz + dyz)/2 − dz² is +0.23, with z along the axis of Vzz. These counts move charge from anions to cations, so they compare only between sites with like neighbours, and to about 0.03 electron. A positive imbalance makes Vzz more positive, but uneven p orbitals, which aren't counted, often outweigh it.", "At Ni and Rh, a coarser mesh of k-points may change the gradient by up to a quarter, or by 0.04 × 10²¹ V/m² where it is small."]}, "run_times": {"this_property": ["Our DFT code, r²SCAN single point with electric field gradients (4 atoms, 18,900 k-points): 19 s on 16 vCPUs (AMD EPYC).", "Our DFT code, r²SCAN single point with electric field gradients (4 atoms, 7,680 k-points): 46 s on 4 vCPUs (Intel Xeon).", "Our DFT code, r²SCAN single point (4 atoms, 4,056 k-points): 22 s on 4 vCPUs (AMD EPYC).", "Together these used 9.6 vCPU-minutes."]}}